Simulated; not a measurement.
{"formula": "C5H8NO3PS", "space_group": "P2_1/c", "property": "spin–orbit splittings at the band edges", "method": {"name": "r²SCAN with spin–orbit coupling", "program": "dft", "known_error": "In our tests on 11 semiconductors with no atom heavier than tellurium, r²SCAN's split-off energies were typically 5% under the measured ones (in Carrier and Wei, arXiv:cond-mat/0403409), while its gaps are usually too narrow, and its spin splittings have had only one test against measurement (Sakano et al., arXiv:1205.3005)."}, "notes": ["The bands, and so the gap, were made self-consistent with spin–orbit coupling, with no atom moved.", "The crystal has an inversion, which with time reversal keeps every level twofold, so no band's spins are split.", "Coordinates of k are in the reciprocal axes of the conventional cell.", "The remaining notes are on the crystal's structure and ground state.", "In a crystal of molecules, the gap in r²SCAN+rVV10 was typically 35 to 45% narrower than by G₀W₀ in our tests."], "values": {"r²SCAN_gap_without_the_coupling_eV": 2.66, "r²SCAN_gap_with_the_coupling_eV": 2.66, "valence_top_at": "Γ", "conduction_bottom_at": "zone-boundary point k = (0, 0.5, 0.5)", "valence_spin_splitting_meV": 0, "valence_spin_splitting_coefficient_α_eV_Å": 0, "conduction_spin_splitting_meV": 0, "conduction_spin_splitting_coefficient_α_eV_Å": 0}, "structure": {"cell": {"a": 6.536, "b": 8.948, "c": 13.582, "beta": 107.3}, "sites": [["C", "4e", 0.1431, 0.0669, 0.3308], ["C", "4e", 0.1552, 0.1712, 0.4083], ["C", "4e", 0.1935, 0.582, 0.8565], ["C", "4e", 0.2205, 0.1251, 0.5099], ["C", "4e", 0.2566, 0.6226, 0.9592], ["H", "4e", 0.095, 0.1003, 0.2506], ["H", "4e", 0.1141, 0.2127, 0.8908], ["H", "4e", 0.1865, 0.6659, 0.7981], ["H", "4e", 0.2359, 0.1997, 0.5744], ["H", "4e", 0.2965, 0.7357, 0.9866], ["H", "4e", 0.3209, 0.5547, 0.1103], ["H", "4e", 0.2957, 0.5224, 0.439], ["H", "4e", 0.4578, 0.2329, 0.7666], ["P", "4e", 0.4394, 0.5084, 0.3099], ["O", "4e", 0.2676, 0.5542, 0.3662], ["O", "4e", 0.3552, 0.1449, 0.7555], ["O", "4e", 0.4097, 0.6231, 0.224], ["N", "4e", 0.2693, 0.5191, 0.0323], ["S", "4e", 0.268, 0.5084, 0.5922]], "relaxed_in": "r²SCAN+rVV10", "starting_structure": "a measured one from the Crystallography Open Database"}, "ground_state": {"method": "r²SCAN+rVV10", "program": "dft", "energy_above_hull_meV_per_atom": 135, "magnetic_order": "none"}, "notes_on_the_results": {"notes": ["Without the coupling, neither edge is a threefold level that lies clear of the other bands, so no split-off energy is given."]}, "run_times": {"this_property": ["r²SCAN single point, 2 runs (76 atoms): 12 s (16 k-points) and 31 s (60 k-points) on 16 vCPUs (Intel Xeon).", "r²SCAN single point with band energies, 2 runs (76 atoms, 16 k-points): 49 s (bands at 26 k-points) and 75 s (bands at 63 k-points) on 16 vCPUs (Intel Xeon).", "r²SCAN+SOC single point with band energies (76 atoms, 16 k-points, with a search for the band edges over many further k-points): 50 s on 16 vCPUs (Intel Xeon).", "Together these used 58 vCPU-minutes."]}}